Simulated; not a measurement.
{"formula": "TiFe3Rh4", "space_group": "P4/mmm", "property": "magnetocrystalline anisotropy and orbital moments", "method": {"name": "r²SCAN with spin–orbit coupling, in the projected form, by second variation, summed by tetrahedra", "program": "dft", "known_error": "On 20 ferromagnetic metals in our tests, given their measured structures and orders, it had the measured easy direction for 16 and the anisotropy constant within a factor of two for 10, but another order can reverse its sign. r²SCAN has no unique form for spins that can tilt. On 60 random magnets with small cells, in the DFT code but with smearing, older PAW data and coarser k-meshes, the spin–orbit part in its multicollinear form, which we trust less, differed from the projected form's by a median of 21%, and had the other sign for 6. In the projected form, second variation came within 10% of self-consistent runs for 56 of the 58 of those that had both."}, "notes": ["The anisotropy is for 0 K, and includes the dipolar energy. We haven't tested the orbital moments against measurements.", "An element's sites are numbered as they come in the structure.", "The remaining notes are on the crystal's structure and ground state.", "r²SCAN puts the magnetic metals Cr, Fe and Co too low in energy beside many of their compounds, so one that has been made can seem unstable, most of all where that element is among its competing phases.", "r²SCAN can give a metal moments that are too large, or that the real one lacks, and can choose the wrong order."], "caution": "The crystal's structure or ground state is in some doubt; see the notes after the results.", "values": {"anisotropy_constant_MJ_per_m3": -0.51, "anisotropy_energy_meV_per_magnetic_atom": -0.12, "easy_plane_at_right_angles_to": "c", "direction_is_clear_of_the_k_point_error": true, "field_that_turns_it_out_of_the_plane_T": 0.92, "spin_magnetisation_T": 1.41, "orbital_moments_μB": {"spins along c": {"Ti": -0.013, "Fe1": 0.06, "Fe2": 0.075, "Fe3": 0.062, "Rh": 0.051}, "spins along a": {"Ti": -0.01, "Fe1": 0.066, "Fe2": 0.082, "Fe3": 0.071, "Rh": 0.053}}}, "structure": {"cell": {"a": 4.203, "c": 6.19}, "sites": [["Ti", "1a", 0, 0, 0], ["Fe", "1b", 0, 0, 0.5], ["Fe", "1c", 0.5, 0.5, 0], ["Fe", "1d", 0.5, 0.5, 0.5], ["Rh", "4i", 0, 0.5, 0.252]], "relaxed_in": "r²SCAN", "starting_structure": "a calculated one from the Alexandria database"}, "ground_state": {"method": "r²SCAN", "program": "dft", "energy_above_hull_meV_per_atom": 48, "magnetic_order": "ferromagnetic"}, "notes_on_the_results": {"notes": ["Spin–orbit coupling is added to the collinear state by second variation. In r²SCAN the spin moments within atomic spheres are Ti −0.12, Fe1 3.44, Fe2 3.41, Fe3 3.42, Rh 0.86 μB. The magnetic atoms are taken to be those of Fe1, Fe2 and Fe3.", "The spins lie in the plane at right angles to c. Along c they cost 0.117 meV per magnetic atom more, so K = −0.51 MJ/m³, to within about 0.05 from the k-points and how they are summed.", "In meV per magnetic atom, the energy along a less that along c is made of −0.082 from spin–orbit coupling in second variation with smearing, −0.024 from removing the smearing and −0.010 from the dipolar fields between the atoms (without a sample's shape). Half the change in each element's spin–orbit energy is Ti +0.010, Fe −0.133, Rh +0.037. That splits what two elements cause together equally between them, and would add up to the first part if second order were exact.", "Orbital moments are means over a site's atoms, projected on orthogonalised (Löwdin) atomic orbitals, in second variation, and positive where parallel to the atom's spin.", "As a magnet it has no easy axis, and so no magnetic hardness.", "The dipolar part is summed over the spin density of the run without spin–orbit coupling. It leaves out each atom's field on itself, taking an atom to be all the points that lie nearest to it. With touching spheres as the atoms, it would be −0.009 meV per magnetic atom, in place of −0.010.", "In its projected form, r²SCAN sees the spin density only along the direction that is being tested, so a tilt of the spins away from that direction has no exchange field.", "The finest k-mesh has 3,456 points. The directions' energies are summed on it by tetrahedra, which have no smearing but converge more slowly with the k-mesh. The density, the spin and orbital moments and the elements' shares have a Gaussian smearing of 0.1 eV. The PAW data and the cutoff, of 561 eV, are the defaults of the DFT code.", "The remaining notes are on the crystal's structure and ground state.", "The ground state leaves out spin–orbit coupling, which is strong on Rh, and can change or remove the moments, and with them the order and any gap."]}, "run_times": {"this_property": ["r²SCAN single point (8 atoms, 432 k-points, spin-polarised): 17 s on 4 vCPUs (Intel Xeon).", "NumPy and SciPy, dipolar sum over the spin density: 3 s on 4 vCPUs (Intel Xeon).", "r²SCAN single point with force-theorem magnetic anisotropy, continued from the converged state (8 atoms, 432 k-points, 3,456-point k-mesh for the non-self-consistent bands, spin-polarised): 2.4 min on 4 vCPUs (Intel Xeon).", "Together these used 11 vCPU-minutes."]}}